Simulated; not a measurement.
{"formula": "NpFe2Ge2", "space_group": "C2/m", "property": "magnetic ground state among collinear orders", "method": {"name": "r²SCAN", "program": "dft", "known_error": "On compounds of Ce, Yb and the actinides in our tests, it told rightly whether a magnet has a net moment or is an antiferromagnet in 29 of 41, and gave moments to 30 of 43 that have no magnetic order."}, "notes": ["The moments are spins alone, and a site's is that within a sphere whose radius is about 0.4 of its atom's shortest bond.", "The values with spin–orbit coupling rest on a further run, with no atom moved and the spins started along c. All the others leave it out.", "A partly filled 5f shell has several states in r²SCAN, and a calculation can end in one that is up to 0.1 eV per atom above the lowest, with another gap and another ranking of the magnetic orders. In our tests, r²SCAN's volumes for metals with moments on uranium, plutonium or americium ran from 6% too small to 15% too large. An order of the 5f electrons can distort a crystal far more here than it really does: in our tests it strained a cubic one by 3.5%.", "The moments on neptunium are the spins alone, without the orbital moment, which opposes the spin and is usually as large or larger. The real moments on neptunium, and their order, may be quite different, and in many such metals they vanish.", "The fillings of the 5f orbitals in these states weren't compared, so some of the difference between them may not be a coupling of the spins.", "DFT can miss strong correlation in the 5f bands of neptunium, so the real states at the Fermi level may be quite different.", "r²SCAN can give a metal moments that are too large, or that the real one lacks, and can choose the wrong order."], "caution": "Some of these results are doubtful; see the notes after them.", "values": {"magnetic_order": "antiferromagnetic", "kind_of_order_is_decided_in_this_method": true, "net_moment_μB_per_formula_unit": 0.0, "site_moments_μB": {"Np": [3.73, -3.73], "Fe": [2.69, -2.69]}, "with_spin_orbit": {"sizes_of_spin_moments_μB": {"Np": 3.55, "Fe": 2.68}}, "without_it_on_the_same_k_points": {"sizes_of_spin_moments_μB": {"Np": 3.73, "Fe": 2.69}}, "list_of_orders": [{"order": "the ground state's order (spins opposed in half of the Fe–Fe pairs at 2.86 Å and 3/4 of the Fe–Np pairs at 3.33 Å)", "energy_meV_per_magnetic_atom": -57}, {"order": "Fe opposed to Np (spins opposed in none of the Fe–Fe pairs at 2.86 Å and all of the Fe–Np pairs at 3.33 Å)", "energy_meV_per_magnetic_atom": -37}, {"order": "spins opposed in half of the Fe–Fe pairs at 2.86 Å and 1/4 of the Fe–Np pairs at 3.33 Å", "energy_meV_per_magnetic_atom": -32}, {"order": "parallel spins", "energy_meV_per_magnetic_atom": 0}, {"order": "spins opposed in all of the Fe–Fe pairs at 2.86 Å and half of the Fe–Np pairs at 3.33 Å", "energy_meV_per_magnetic_atom": 20}]}, "structure": {"cell": {"a": 11.133, "b": 4.016, "c": 4.061, "beta": 108.41}, "sites": [["Np", "2a", 0, 0, 0], ["Fe", "4i", 0.2482, 0, 0.8008], ["Ge", "4i", 0.38, 0, 0.4134]], "relaxed_in": "r²SCAN", "starting_structure": "a calculated one from the Materials Project"}, "ground_state": {"method": "r²SCAN", "program": "dft", "energy_above_hull_meV_per_atom": 0}, "notes_on_the_results": {"notes": ["By their coarse meshes of k-points, the list's energies can be several meV off.", "The crystal's relaxation began in space group I4/mmm with 5 atoms in the primitive cell, and didn't keep that symmetry.", "Spins are parallel out to 2.57 Å, and opposed in all of the Fe–Np pairs at 3.11 Å and in all of the Fe–Fe pairs at 3.17 Å.", "This is the lowest state found from 18 collinear starts. The list's distances and energies, per Np or Fe atom, are from rougher runs with fewer k-points, on one structure from earlier in the search, far from the final one. With the two compared states relaxed and with the full k-points, this state lies 30 meV per Np or Fe atom below parallel spins. The list leaves out further states, from −3.3 up."]}}